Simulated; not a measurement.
{"formula": "Ca4P2Te", "space_group": "Fd-3m", "property": "effective masses", "method": {"name": "r²SCAN+rVV10 without spin–orbit coupling or phonons, as the bare bands' conductivity masses, averaged over each edge's carriers at 300 K", "program": "The DFT code and BoltzTraP2 26.3.1", "known_error": "In our tests against HSE06 with spin–orbit coupling, r²SCAN's mean masses were 8% off for the electrons of 12 semiconductors and 13% off for the holes of nine, which were mostly too light."}, "notes": ["The distance to the next band is the least at one k-point, among the states within 0.1 eV of the edge.", "The remaining notes are on the crystal's structure and ground state.", "The gap in r²SCAN+rVV10 is typically 20 to 30% too narrow, by our tests."], "values": {"electron_mass_mₑ": 0.68, "electron_density_of_states_mass_mₑ": 0.64, "effective_density_of_conduction_states_at_300_K_per_cm3": 1.3e+19, "conduction_bottom_at": "Γ", "distance_to_the_next_conduction_band_eV": 0.78, "hole_mass_mₑ": 2.5, "hole_density_of_states_mass_mₑ": 8.7, "effective_density_of_valence_states_at_300_K_per_cm3": 6.4e+20, "valence_top_at": "L", "distance_to_the_next_valence_band_eV": 0.0}, "structure": {"origin_choice": 2, "cell": {"a": 12.287}, "sites": [["Ca", "32e", 0.2312, 0.2312, 0.2312], ["P", "16c", 0, 0, 0], ["Te", "8b", 0.375, 0.375, 0.375]], "relaxed_in": "r²SCAN+rVV10", "starting_structure": "a calculated one from the Alexandria database"}, "ground_state": {"method": "r²SCAN+rVV10", "program": "dft", "energy_above_hull_meV_per_atom": 77, "magnetic_order": "none"}, "notes_on_the_results": {"notes": ["The valence band comes within 0.02 eV of its top at Γ too.", "The remaining notes are on the crystal's structure and ground state.", "The crystal's relaxation began in space group I4_1/amd with 14 atoms in the primitive cell, and ended within 0.03 Å of the higher symmetry of space group Fd-3m.", "The crystal lies 77 meV per atom above another structure of this formula, one built by analogy with a form of Ca₄Sb₂Te, in space group I-42d."]}, "run_times": {"this_property": ["r²SCAN+rVV10 single point with band energies, 2 runs (14 atoms, 3×3×3 k-mesh): 10 s (bands at 1 k-point) and 15 s (bands at 18 k-points) on 4 vCPUs (AMD EPYC).", "r²SCAN+rVV10 single point with band energies, 4 runs (14 atoms, 3×3×3 k-mesh): from 13 s (bands at 112 k-points) to 25 s (bands at 320 k-points) on 16 vCPUs, summing to 79 s.", "BoltzTraP2, band interpolation and Boltzmann transport (14 atoms, 7 bands, 356 irreducible k-points): 4 s on 4 vCPUs (Intel Xeon).", "Together these used 23 vCPU-minutes."]}}